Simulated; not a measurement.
{"material": "amorphous SiO₂/largely crystalline HfO₂ with an oxide layer of 50% Ge and 50% Sr", "family": "dipole layers between amorphous silica and largely crystalline hafnia", "design": {"dopant": "Ge", "codopant": "Sr", "share": 50}, "added_cations_1e14_per_cm2": {"Ge": 3.63, "Sr": 3.63}, "method": "Learned potentials made this structure. NEP89 quenched the two films, and PET-MAD relaxed them, and then, with every mass set to 25 u, melted the middle of the stack at 5000 K, held it at 3200 K for 4.5 ps, cooled it to 1400 K in 9 ps and then to 100 K, and relaxed it. r²SCAN at 500 eV (PAW, Γ point, dipole correction) then relaxed it for up to 12 steps, towards 0.12 eV/Å. Atoms tagged 0 stayed where the potentials put them, and those tagged 2 moved as one body. The undoped stacks' and crystalline oxides' values were calculated beforehand in the DFT code, with the same PAW files. A threshold shift is the vacuum step of a blank, which is the same stack with a layer of HfO₂, less this stack's.", "check_against_measurements": "This method missed its check: for six elements, differences between mean shifts were 0.32 V off, where 0.25 was allowed and predicting no change gives 0.44. That supports a large change's direction, and not its size. The other quantities are unchecked. No measured shift was compared for Ge. Measured with Sr alone, in other stacks: the most negative of five caps of unknown dose (Kirsch et al., Applied Physics Letters, 2008), whose shifts were 0.25 to 0.6 V in size (Sivasubramani et al., VLSI Symposium 2007).", "limits": "There is no silicon channel, gate metal or fixed charge, and the layer was put at the interface by hand. The potentials have no explicit long-range electrostatics. PET-MAD's energies favour large dipoles more than r²SCAN's do, so it probably exaggerates differences between layers. The slab's free faces can set its gap. The melt's height is fixed by an assumed volume for each oxide, which the added thickness mostly repeats.", "note": "This is one small glass. Its step scatters from glass to glass by 0.6 to 1.2 V, depending on the layer, so only the mean of many is a prediction. A state's shares are as the DFT code divides it among the atoms, and another division would give other shares.", "zero_of_the_shifts": "The blank only adds HfO₂ to HfO₂, which should shift nothing, yet its vacuum step lies 0.26 ± 0.05 V from that of the stack with no layer, for an unknown cause. So the zero of these shifts is unsure by about that much, and those from the blank were mostly more negative than the measured ones.", "threshold_shift_of_all_cells_V": {"mean": -0.64, "standard_error": 0.074, "cells": 128, "mean_from_the_stack_with_no_layer": -0.375}, "r2SCAN": {"vacuum_step_hafnia_less_silica_eV": -1.204, "slab_gap_eV": 4.083, "highest_filled_state_shares": {"O": 0.93, "Si": 0.01, "Hf": 0.04, "Sr": 0.02, "Ge": 0.0}, "lowest_empty_state_shares": {"O": 0.62, "Si": 0.1, "Hf": 0.03, "Sr": 0.04, "Ge": 0.21}, "threshold_shift_V": -1.181, "largest_force_left_eV_per_angstrom": 0.121, "dopants": {"Ge": {"effective_coordination_number": 4.01, "oxygen_bond_angstrom": 1.763, "share_of_its_oxygens_on_Si": 0.69, "share_of_its_oxygens_on_Hf": 0.19}, "Sr": {"effective_coordination_number": 5.19, "oxygen_bond_angstrom": 2.526, "share_of_its_oxygens_on_Si": 0.56, "share_of_its_oxygens_on_Hf": 0.44}}, "Si_O_Si_bridges": 40, "oxygens_on_one_Si": 16, "O_O_bonds": 0}, "structure_from_the_learned_potentials": {"cell_angstrom": [10.5, 10.5, 29.0], "elements": "O Si Si Si O O O Si O O O Si Si O Si O Si Si Si O Si O O Si O O O Si Si O O O O O Si O O Si O O Si O O O O Si O O Si O O O O Si O Si O O O Si Si O O Si O O O O O O O O Hf O O Hf O O O O Hf O O Hf Hf O Hf O O O Hf O Hf O O O O O Hf O Hf O O O Hf O O Hf O O Hf Hf O O Hf O O O O Hf Hf O O O O Hf O Hf O O Hf O O O Hf O O O Hf O Hf O O Hf O Sr O Sr O Sr O O O O O O Ge Ge Ge O Sr Ge O O", "tags": "11100011111001000110111001011001110001011000001100101011000001110010000121212211121221122211111221212111221211112122221122111122221211222222112111111111111111111111", "positions_angstrom": [[4.064, 3.932, 9.895], [4.329, 3.984, 11.553], [6.487, 7.294, 9.186], [1.159, 3.825, 5.953], [6.919, 7.622, 5.968], [6.469, 1.469, 6.19], [10.165, 4.059, 9.852], [2.512, 1.488, 11.949], [2.52, 0.045, 12.752], [10.165, 0.778, 10.325], [7.113, 0.198, 10.891], [8.874, 3.632, 6.278], [10.361, 4.846, 8.453], [9.057, 2.533, 12.095], [3.841, 4.795, 5.757], [1.033, 4.197, 7.539], [7.846, 0.888, 6.867], [6.966, 1.319, 9.704], [4.073, 0.458, 9.777], [4.77, 3.497, 5.358], [7.873, 6.48, 11.675], [2.768, 1.269, 10.345], [8.805, 3.748, 15.339], [8.081, 8.376, 6.852], [1.217, 0.791, 8.189], [3.419, 2.756, 12.308], [1.856, 8.238, 7.37], [6.006, 9.56, 11.318], [0.671, 10.343, 9.443], [8.982, 2.022, 6.572], [10.392, 9.069, 8.822], [7.096, 6.567, 13.086], [5.843, 8.318, 10.272], [6.326, 9.218, 12.85], [2.26, 1.358, 7.087], [3.602, 4.779, 7.356], [3.718, 9.927, 8.58], [10.032, 1.285, 11.854], [2.317, 4.683, 5.164], [8.741, 5.124, 11.836], [8.234, 4.632, 16.535], [7.567, 8.204, 8.412], [1.594, 2.268, 5.938], [10.159, 4.002, 5.327], [4.715, 6.122, 5.435], [6.066, 3.047, 6.241], [8.77, 7.872, 11.518], [5.366, 1.359, 9.402], [0.318, 7.854, 7.846], [0.245, 6.421, 8.619], [1.549, 9.505, 10.584], [8.157, 9.908, 6.311], [10.132, 3.25, 18.77], [4.162, 3.597, 8.298], [0.967, 1.934, 12.319], [3.519, 6.655, 13.124], [7.372, 3.883, 5.716], [3.384, 2.216, 7.899], [7.768, 0.681, 8.453], [3.17, 9.232, 7.204], [5.41, 7.195, 6.445], [3.659, 5.394, 12.11], [7.153, 6.212, 10.21], [1.943, 9.135, 12.126], [5.585, 6.609, 7.96], [2.811, 0.039, 6.31], [4.543, 10.221, 11.146], [9.612, 7.793, 6.725], [8.996, 4.578, 7.601], [4.389, 8.449, 6.513], [5.712, 3.369, 7.813], [4.81, 7.096, 13.969], [4.268, 0.011, 23.407], [10.393, 9.002, 16.667], [5.741, 0.012, 22.022], [3.41, 0.004, 19.628], [2.976, 8.769, 23.779], [8.261, 7.01, 21.828], [7.052, 8.771, 20.27], [1.44, 7.071, 18.323], [0.928, 1.761, 18.159], [8.264, 3.511, 21.829], [1.36, 5.162, 16.347], [4.268, 3.512, 23.41], [6.853, 5.264, 22.314], [4.526, 1.698, 19.917], [0.65, 5.079, 18.356], [5.736, 7.013, 22.02], [0.169, 1.761, 23.83], [0.169, 8.763, 23.833], [6.05, 1.717, 18.078], [9.479, 8.489, 19.511], [8.481, 3.746, 19.746], [7.468, 1.772, 19.849], [1.806, 5.211, 20.15], [3.015, 0.012, 21.822], [5.416, 8.76, 23.835], [4.789, 0.134, 17.935], [9.52, 3.511, 23.41], [6.708, 7.103, 18.254], [1.602, 5.266, 22.308], [1.978, 1.734, 20.152], [2.068, 10.499, 18.14], [4.929, 3.412, 18.116], [1.606, 1.764, 22.307], [0.484, 7.015, 22.017], [0.625, 8.562, 12.967], [6.856, 1.762, 22.315], [0.331, 1.649, 16.328], [9.556, 5.528, 19.725], [5.808, 8.867, 17.631], [8.118, 7.0, 19.73], [5.74, 3.513, 22.023], [3.674, 3.904, 15.096], [1.605, 8.764, 22.306], [0.49, 0.013, 22.016], [0.167, 5.263, 23.833], [5.414, 5.263, 23.836], [6.217, 8.571, 15.695], [3.432, 3.433, 19.698], [9.518, 7.012, 23.41], [8.266, 0.006, 21.829], [7.024, 5.215, 20.168], [2.12, 3.488, 18.177], [4.314, 5.416, 19.601], [8.354, 10.3, 19.725], [3.013, 3.514, 21.826], [9.523, 0.01, 23.409], [8.227, 5.264, 23.784], [8.229, 1.764, 23.785], [0.622, 9.022, 18.426], [2.973, 5.268, 23.779], [6.666, 1.742, 16.282], [6.769, 5.284, 16.145], [6.854, 8.762, 22.313], [3.009, 7.021, 21.824], [0.488, 3.514, 22.017], [2.977, 1.765, 23.778], [4.265, 7.014, 23.408], [5.417, 1.762, 23.836], [3.001, 6.994, 19.684], [1.955, 8.828, 20.219], [8.227, 8.761, 23.786], [5.677, 5.286, 17.968], [7.544, 2.82, 9.93], [8.75, 0.268, 15.911], [9.451, 0.132, 12.838], [0.084, 7.117, 15.373], [4.278, 8.465, 19.062], [6.063, 3.515, 14.471], [7.343, 10.152, 17.991], [8.565, 8.456, 14.319], [2.44, 6.343, 14.345], [5.799, 3.788, 12.072], [2.983, 7.921, 12.239], [9.387, 5.655, 17.103], [9.37, 8.865, 12.842], [8.737, 3.703, 10.835], [6.396, 7.913, 14.055], [7.571, 3.885, 17.943], [0.668, 3.278, 14.74], [3.052, 5.329, 15.775], [4.104, 6.119, 16.969], [10.052, 0.397, 18.891]]}, "structure_after_r2SCAN": {"cell_angstrom": [10.5, 10.5, 29.0], "elements": "O Si Si Si O O O Si O O O Si Si O Si O Si Si Si O Si O O Si O O O Si Si O O O O O Si O O Si O O Si O O O O Si O O Si O O O O Si O Si O O O Si Si O O Si O O O O O O O O Hf O O Hf O O O O Hf O O Hf Hf O Hf O O O Hf O Hf O O O O O Hf O Hf O O O Hf O O Hf O O Hf Hf O O Hf O O O O Hf Hf O O O O Hf O Hf O O Hf O O O Hf O O O Hf O Hf O O Hf O Sr O Sr O Sr O O O O O O Ge Ge Ge O Sr Ge O O", "tags": "11100011111001000110111001011001110001011000001100101011000001110010000121212211121221122211111221212111221211112122221122111122221211222222112111111111111111111111", "positions_angstrom": [[4.023, 3.926, 9.875], [4.323, 3.97, 11.512], [6.5, 7.273, 9.167], [1.159, 3.825, 5.953], [6.919, 7.622, 5.968], [6.469, 1.469, 6.19], [10.212, 3.996, 9.818], [2.506, 1.492, 11.883], [2.529, 0.06, 12.697], [10.132, 0.757, 10.265], [7.142, 0.208, 10.868], [8.874, 3.632, 6.278], [10.361, 4.846, 8.453], [9.004, 2.458, 12.041], [3.841, 4.795, 5.757], [1.033, 4.197, 7.539], [7.846, 0.888, 6.867], [6.974, 1.327, 9.691], [4.112, 0.446, 9.766], [4.77, 3.497, 5.358], [7.95, 6.427, 11.535], [2.832, 1.295, 10.31], [9.538, 4.285, 15.029], [8.081, 8.376, 6.852], [1.217, 0.791, 8.189], [3.31, 2.824, 12.298], [1.856, 8.238, 7.37], [6.059, 9.548, 11.292], [0.669, 10.344, 9.411], [8.982, 2.022, 6.572], [10.392, 9.069, 8.822], [7.152, 6.503, 12.916], [5.883, 8.274, 10.285], [6.451, 9.207, 12.798], [2.26, 1.358, 7.087], [3.602, 4.779, 7.356], [3.718, 9.927, 8.58], [10.014, 1.245, 11.794], [2.317, 4.683, 5.164], [8.828, 5.089, 11.736], [8.619, 4.734, 16.246], [7.567, 8.204, 8.412], [1.594, 2.268, 5.938], [10.159, 4.002, 5.327], [4.715, 6.122, 5.435], [6.066, 3.047, 6.241], [8.842, 7.812, 11.334], [5.383, 1.356, 9.373], [0.318, 7.854, 7.846], [0.245, 6.421, 8.619], [1.612, 9.548, 10.512], [8.157, 9.908, 6.311], [10.587, 3.048, 18.25], [4.162, 3.597, 8.298], [0.949, 1.917, 12.192], [3.663, 6.711, 13.012], [7.372, 3.883, 5.716], [3.384, 2.216, 7.899], [7.768, 0.681, 8.453], [3.17, 9.232, 7.204], [5.41, 7.195, 6.445], [3.766, 5.438, 12.008], [7.197, 6.142, 10.103], [2.024, 9.135, 12.036], [5.585, 6.609, 7.96], [2.811, 0.039, 6.31], [4.59, 10.206, 11.128], [9.612, 7.793, 6.725], [8.996, 4.578, 7.601], [4.389, 8.449, 6.513], [5.712, 3.369, 7.813], [4.943, 7.14, 13.86], [4.783, -0.188, 22.899], [10.832, 8.82, 16.195], [6.255, -0.186, 21.514], [3.88, -0.158, 19.161], [3.49, 8.57, 23.271], [8.775, 6.812, 21.32], [7.556, 8.6, 19.686], [1.849, 6.898, 17.951], [1.433, 1.591, 17.628], [8.778, 3.313, 21.321], [1.63, 5.081, 16.105], [4.783, 3.313, 22.902], [7.367, 5.066, 21.806], [5.024, 1.531, 19.488], [1.102, 4.885, 18.084], [6.25, 6.814, 21.512], [0.684, 1.563, 23.322], [0.683, 8.564, 23.324], [6.555, 1.537, 17.625], [10.006, 8.326, 19.043], [8.965, 3.498, 19.277], [7.965, 1.594, 19.415], [2.35, 5.009, 19.679], [3.53, -0.186, 21.313], [5.931, 8.562, 23.327], [5.289, -0.024, 17.545], [10.035, 3.313, 22.902], [7.157, 6.882, 17.89], [2.116, 5.068, 21.8], [2.464, 1.542, 19.648], [2.576, 10.336, 17.609], [5.398, 3.231, 17.65], [2.12, 1.565, 21.799], [0.999, 6.816, 21.509], [0.706, 8.472, 12.786], [7.37, 1.563, 21.807], [0.783, 1.56, 15.814], [10.102, 5.216, 19.521], [6.376, 8.728, 17.512], [8.753, 6.746, 19.144], [6.255, 3.314, 21.515], [3.949, 4.023, 14.863], [2.119, 8.566, 21.798], [1.004, -0.185, 21.508], [0.682, 5.065, 23.325], [5.928, 5.064, 23.328], [6.49, 8.412, 15.579], [3.923, 3.224, 19.234], [10.033, 6.814, 22.902], [8.781, -0.193, 21.321], [7.518, 4.993, 19.625], [2.597, 3.313, 17.712], [4.832, 5.182, 19.319], [8.91, 10.122, 19.257], [3.528, 3.316, 21.318], [10.038, -0.189, 22.901], [8.741, 5.066, 23.275], [8.744, 1.566, 23.276], [1.134, 8.86, 17.92], [3.488, 5.069, 23.271], [7.129, 1.637, 15.814], [7.104, 5.2, 15.814], [7.368, 8.564, 21.805], [3.523, 6.823, 21.316], [1.002, 3.316, 21.509], [3.491, 1.566, 23.27], [4.78, 6.815, 22.9], [5.932, 1.563, 23.328], [3.518, 6.81, 19.145], [2.448, 8.66, 19.712], [8.741, 8.563, 23.278], [6.154, 5.096, 17.753], [7.557, 2.83, 9.864], [9.242, 0.137, 15.514], [9.528, 0.045, 12.766], [0.178, 6.832, 15.022], [4.797, 8.35, 18.795], [6.252, 3.414, 14.281], [7.87, 10.129, 17.553], [8.684, 8.313, 14.129], [2.605, 6.394, 14.233], [5.79, 3.649, 11.953], [3.109, 7.962, 12.117], [9.526, 5.83, 17.144], [9.461, 8.773, 12.664], [8.771, 3.652, 10.78], [6.584, 7.849, 13.939], [8.044, 3.699, 17.468], [1.281, 3.333, 14.4], [3.33, 5.402, 15.64], [4.338, 6.059, 16.956], [10.576, 0.233, 18.383]]}, "run_times": ["melt and quench of 2 cells with the learned potential PET-MAD, 64 runs (164 atoms): 3,518 to 6,139 s each on 4 vCPUs (AMD EPYC).", "r²SCAN relaxation, 128 runs (164 atoms): 112 to 991 s each on 16 vCPUs (AMD EPYC, Intel Xeon).", "HSE06 single point, 4 runs (164 atoms): 433 to 729 s each on 16 vCPUs (AMD EPYC, Intel Xeon)."]}